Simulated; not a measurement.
{"formula": "Ba5CaGa4", "space_group": "C2/m", "property": "magnetic moments under pressure", "method": {"name": "r²SCAN, from cells of slightly less and more volume with the shape and atoms relaxed, at 0 K", "program": "dft", "known_error": "In our tests of r²SCAN on three strongly magnetic metals, the net moment's fall with pressure was within 12% of the measured one in two of them, but three times too small in YFe₂, and in 29 crystals whose d ln m/d ln V was 1 or more, another meta-GGA found no magnetic order in half, and typically differed by a factor of two in the rest."}, "caution": "Some of these results are doubtful; see the notes after them.", "structure": {"cell": {"a": 21.5, "b": 4.55, "c": 8.964, "beta": 112.12}, "sites": [["Ba", "2a", 0, 0, 0], ["Ba", "4i", 0.3085, 0, 0.8994], ["Ba", "4i", 0.3543, 0, 0.4665], ["Ca", "2c", 0, 0, 0.5], ["Ga", "4i", 0.124, 0, 0.8106], ["Ga", "4i", 0.4541, 0, 0.2418]], "relaxed_in": "r²SCAN", "starting_structure": "a calculated one from the Alexandria database"}, "values": {"log_moment_slope_with_log_volume": 0.97, "hydrostatic_bulk_modulus_GPa": 15.2}, "ground_state": {"method": "r²SCAN", "program": "dft", "energy_above_hull_meV_per_atom": 57, "magnetic_order": "antiferromagnetic"}, "notes_on_the_results": {"notes": ["With 2% less and more volume (steps of 0.02 in ln V), and the shape and atoms relaxed, in the same magnetic order, the pressure changes by +0.32 and −0.29 GPa, which is a bulk modulus of 15.2 GPa. Each 1% of volume changes a by 0.55%, b by 0.16% and c by 0.25%, and the angles too.", "The integral of the spin density's size, which is 0.23 μB per atom, changes by −2.01% when squeezed and by +1.87% when stretched, so d ln m/d ln V is 0.97.", "Its elastic constants didn't settle whether the structure is mechanically stable, and these results are for it with its symmetry kept.", "The remaining notes are on the crystal's structure and ground state.", "Only some starts reach its moments, and DFT often gives such a metal moments that the real one lacks, so this one's may not be real."]}, "run_times": {"this_property": ["r²SCAN relaxation in a fixed cell, 9 runs (10 atoms, 240 k-points, spin-polarised): from 84 s (2 steps) to 5.3 min (4 steps) on 16 vCPUs, summing to 33 min."]}}